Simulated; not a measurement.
{"formula": "Mn3Sb2", "space_group": "R-3m", "property": "orbital make-up of the electronic states", "method": {"name": "r²SCAN, with Löwdin's projections of the states", "program": "our DFT code", "known_error": "In our tests on 61 crystals, our DFT code and VASP agreed within 0.05 eV on a centre and 1 point on a share nine times in ten, but another choice of orbitals often changes a share by 10 to 60% of itself, and typically moves a centre by 0.1 eV, or by 0.3 for an early metal's d and 0.7 for a metal's p."}, "notes": ["Our DFT code projects the states on free atoms' orbitals, made orthogonal by Löwdin's method, and our own script averages over energy, so counts and shares are approximate.", "A shell's centre is the mean energy of the middle 80% of its filled states, over all its element's atoms, and its marks are the means around their 10% and 90% points. Its count includes its share of the bonds, so a formally empty shell has one too.", "Energies are from the Fermi level, and states are counted down to −12 eV, or −17 for Sb 5s and Sb 5p. A shell may have gaps between its marks, so its centre is a mean and needn't be a level. Weight in a distant band can pull a mark far out, and the centre too.", "Densities of states are of both spins, and are converged to about 5%, except beside narrow peaks and in dips. Those at the Fermi level are averaged over about 0.1 eV, so beside a steep edge they take in its tail.", "The rest of the states lies in shells that aren't named, such as most elements' outer s, or in no orbital, as between the atoms. Most metals' empty p shells aren't projected on, so their neighbours' counts and shares take in part of that weight.", "These states are calculated without spin–orbit coupling, which would split Sb 5p.", "The remaining notes are on the crystal's structure and ground state.", "r²SCAN can give a metal moments that are too large, or that the real one lacks, and can choose the wrong order.", "r²SCAN's large moments on Mn made several metals' volumes over 5% too large in our tests."], "caution": "The crystal's structure or ground state is in some doubt; see the notes after the results.", "structure": {"cell": {"a": 5.726, "c": 20.646}, "sites": [["Mn", "18h", 0.1638, 0.8362, 0.4424], ["Sb", "6c", 0, 0, 0.1119], ["Sb", "6c", 0, 0, 0.3316]], "relaxed_in": "r²SCAN", "starting_structure": "a calculated one from the Alexandria database"}, "values": {"filled_shells": {"Mn 3d": {"electrons_per_atom": 5.7, "centre_eV": -3.12, "lower_mark_eV": -4.6, "upper_mark_eV": -1.0}, "Sb 5s": {"electrons_per_atom": 1.7, "centre_eV": -9.99, "lower_mark_eV": -11.5, "upper_mark_eV": -4.6}, "Sb 5p": {"electrons_per_atom": 3.8, "centre_eV": -3.67, "lower_mark_eV": -6.2, "upper_mark_eV": -1.0}}, "states_at_the_fermi_level_per_eV_per_atom": 0.49, "mean_states_per_eV_per_atom_in_ranges_from_the_fermi_level": {"−1.5 to 0 eV": 0.57, "−0.3 to 0 eV": 0.57, "0 to 0.3 eV": 0.59, "0 to 1.5 eV": 0.72}, "shares_at_the_fermi_level_percent": {"Mn 3d": 61, "Sb 5p": 25, "Sb 5s": 2, "the rest": 13}, "states_at_the_fermi_level_per_eV_per_atom_of_its_element": {"Mn 3d": 0.5, "Sb 5s": 0.019, "Sb 5p": 0.3}}, "ground_state": {"method": "r²SCAN", "program": "our DFT code", "energy_above_hull_meV_per_atom": 89, "magnetic_order": "antiferromagnetic"}, "notes_on_the_results": {"notes": ["Within 1.5 eV of the Fermi level the density of states, per eV and atom and averaged over about 0.1 eV, is highest (1.21) at the upper end of that range. Within 1.5 eV of the Fermi level it is lowest (0.47) at −1.00 eV.", "The remaining notes are on the crystal's structure and ground state.", "Another structure of this formula, one built by analogy with a form of Mn₃As₂, in space group C2/m, lies 41 meV per atom below the crystal.", "A non-collinear magnetic order, of which none was calculated, is likely to be lower.", "In its magnetic order, a distortion strains the crystal by up to 2.9% and shifts atoms by up to 0.04 Å, which is averaged out in the structure that is given."]}, "run_times": {"this_property": ["Our DFT code, r²SCAN single point with density of states (20 atoms, 8×8×8 k-mesh, 14×14×14 k-mesh for the density of states, spin-polarised): 13 min on 16 vCPUs (AMD EPYC)."]}}